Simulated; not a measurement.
{"formula": "Ca7Ni4Sn13", "space_group": "P4/m", "property": "relaxed structure and formation energy", "method": {"name": "r²SCAN", "program": "dft", "known_error": "On alloys and other crystals with few anions or none in our tests, it missed measured formation enthalpies by 0.05 eV per atom and volumes by 1.5% on average. Its competing phases and elements may have used one too. Put on one zero, their energies agreed within 0.13 meV per atom in nine of ten, but about one magnetic run in fifty ended in another state."}, "notes": ["A learned potential took the relaxation's first steps, and DFT finished it. No distortion of lower symmetry was looked for, except any that an order of spins or orbitals brings, so the crystal may be unstable against one.", "The values with spin–orbit coupling rest on a further run, with no atom moved. All the others leave it out.", "The hull is built from a list of measured and predicted phases of these elements, in the same method. Most of those were relaxed by a learned potential and then loosely by DFT, which in a few left the potential's cell as it was.", "In our tests the cohesive energies of 22 transition metals missed by 0.4 eV per atom on average, and a compound carries its elements' errors in proportion.", "The states at the Fermi level are averaged over about 0.1 eV.", "A label such as Ca1 counts that element's sites, in the structure's order.", "The formation energy is relative to fcc Ca, ferromagnetic fcc Ni and grey Sn.", "Our list of phases has no other structure of this formula, so none was compared.", "r²SCAN puts grey tin, the reference for Sn, about 0.1 eV per atom too far below white tin, the metal (against the real difference in Mehl et al., arXiv:2010.07168). So a metal's formation energy can be about 0.1 eV too high for each Sn atom, as our fit to measured intermetallics also finds, with a wide scatter. That changes its energy above the hull only where elemental Sn is a competing phase."], "structure": {"cell": {"a": 11.209, "c": 4.586}, "sites": [["Ca", "1a", 0, 0, 0], ["Ca", "2f", 0, 0.5, 0.5], ["Ca", "4k", 0.3299, 0.3386, 0.5], ["Ni", "4j", 0.1194, 0.7255, 0], ["Sn", "1c", 0.5, 0.5, 0], ["Sn", "4j", 0.1104, 0.2844, 0], ["Sn", "4j", 0.2134, 0.5192, 0], ["Sn", "4k", 0.076, 0.8091, 0.5]], "relaxed_in": "r²SCAN", "before_relaxation": {"source": "a measured one from the Crystallography Open Database", "space_group": "P4/m", "cell": {"a": 11.2, "c": 4.594}, "sites": [["Ca", "1a", 0, 0, 0], ["Ca", "2f", 0, 0.5, 0.5], ["Ca", "4k", 0.3294, 0.3372, 0.5], ["Ni", "4j", 0.1193, 0.7241, 0], ["Sn", "1c", 0.5, 0.5, 0], ["Sn", "4j", 0.1108, 0.2837, 0], ["Sn", "4j", 0.2147, 0.5175, 0], ["Sn", "4k", 0.0752, 0.8095, 0.5]]}}, "values": {"formation_energy_eV_per_atom": -0.521, "energy_above_hull_meV_per_atom": 1, "cohesive_energy_eV_per_atom": 3.67, "band_gap_eV": 0.0, "states_at_fermi_level_per_eV_per_atom": 0.42, "unenhanced_sommerfeld_coefficient_mJ_per_K2_per_mol_of_atoms": 1.0, "density_g_per_cm3": 5.93, "volume_Å3_per_atom": 24.01, "magnetic_order": "none", "formation_energy_with_spin_orbit_eV_per_atom": -0.522, "band_gap_with_spin_orbit_eV": 0.0, "states_at_fermi_level_with_spin_orbit_per_eV_per_atom": 0.42, "dimensions_of_bonding": 3, "is_polar": false, "nearest_neighbours_Å": {"Ni–Sn": 2.52, "Sn–Sn": 2.87, "Ca–Sn": 3.18}, "neighbours": {"Ca1": "12 Sn (8 at 3.25 and 4 at 3.42 Å) and 4 Ni at 3.36 Å", "Ca2": "10 Sn (4 at 3.32, 4 at 3.55 and 2 at 3.57 Å) and 4 Ni at 3.67 Å", "Ca3": "9 Sn at 3.18 to 3.49 Å, 2 Ni at 3.42 Å and 2 Ca at 3.72 Å", "Ni": "5 Sn at 2.52 to 2.61 Å and 5 Ca (1 at 3.36, 2 at 3.42 and 2 at 3.67 Å)", "Sn1": "4 Sn at 3.22 Å and 8 Ca at 3.49 Å", "Sn2": "2 Ni at 2.58 and 2.61 Å (132° apart), 5 Sn (1 at 2.87, 2 at 3.27 and 2 at 3.40 Å) and 5 Ca (3 at 3.42 and 2 at 3.55 Å) [distorted cuboctahedron]", "Sn3": "1 Ni at 2.54 Å, 2 Sn at 2.87 and 3.22 Å and 6 Ca (2 at 3.18, 2 at 3.32 and 2 at 3.33 Å)", "Sn4": "2 Ni at 2.52 Å (131° apart), 4 Ca (2 at 3.25, 1 at 3.33 and 1 at 3.57 Å) and 6 Sn (2 at 3.26, 2 at 3.27 and 2 at 3.40 Å)"}, "lowest_mixture_of_other_formulas": [{"formula": "CaSn", "space_group": "Cmcm", "share_of_atoms": 0.361, "formation_energy_eV_per_atom": -0.75, "structure_is_from": "the Materials Project"}, {"formula": "CaSn2", "space_group": "R-3m", "share_of_atoms": 0.333, "formation_energy_eV_per_atom": -0.548, "structure_is_by_analogy": true}, {"formula": "Ni6Sn5", "space_group": "C2/c", "share_of_atoms": 0.306, "formation_energy_eV_per_atom": -0.226, "structure_is_from": "our own calculations"}], "energy_above_that_mixture_meV_per_atom": 1}, "measured": ["Measured at an unlisted temperature: a = 11.200 Å and c = 4.594 Å (Vennos et al., Journal of the Less-Common Metals 175, 339, 1991; COD 1528162). The relaxed volume is the same. In the measured cell, the relaxed fractional coordinates put every atom within 0.03 Å of its measured place.", "Measured: volume 24.01 Å³/atom (diffraction)."], "notes_on_the_results": {"notes": ["The relaxed crystal is itself among the listed phases, one from the Materials Project, and the Materials Project or the COD lists a sample in its space group.", "No lower state came from starting with parallel or opposed spins."]}, "run_times": {"relaxation_and_ground_state": ["r²SCAN single point (24 atoms, 16 k-points, spin-polarised): 66 s on 4 vCPUs (AMD EPYC).", "r²SCAN single point, 12 runs: from 11 s (24 atoms, 72 k-points, light settings) to 48 s (24 atoms, 72 k-points, spin-polarised, light settings) on 16 vCPUs (AMD EPYC), summing to 5.4 min.", "r²SCAN relaxation, 2 runs (24 atoms): 23 s (72 k-points, 5 steps) and 33 s (192 k-points, 4 steps) on 16 vCPUs (AMD EPYC).", "r²SCAN single point with band energies (24 atoms, 80 k-points, bands at 78 k-points): 42 s on 16 vCPUs (AMD EPYC).", "r²SCAN single point with density of states (24 atoms, 32 k-points, 256-point k-mesh for the density of states): 19 s on 16 vCPUs (AMD EPYC).", "r²SCAN+SOC single point with density of states (24 atoms, 32 k-points, 256-point k-mesh for the density of states): 76 s on 16 vCPUs (AMD EPYC).", "Together these used 2.4 vCPU-hours."]}}